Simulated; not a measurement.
{"formula": "La3GaN", "space_group": "Pm-3m", "property": "plasma frequency and Fermi velocity", "method": {"name": "r²SCAN+rVV10", "program": "The DFT code and BoltzTraP2 26.3.1", "known_error": "In our tests on 28 metals, its plasma frequencies missed the measured ones by 13% in the median and were mostly too high, most of all in the magnets Fe and FeSn, at 1.7 and 2.6 times the measured."}, "notes": ["BoltzTraP2 interpolated the bands from 168 irreducible k-points. The sums over the Fermi surface are at 300 K, without spin–orbit coupling. The plasma frequency is Drude's, unscreened. All electrons are taken to have one mean free path λ, which isn't calculated. Correlations that make electrons heavier are left out."], "structure": {"cell": {"a": 5.049}, "sites": [["La", "3c", 0, 0.5, 0.5], ["Ga", "1a", 0, 0, 0], ["N", "1b", 0.5, 0.5, 0.5]], "relaxed_in": "r²SCAN+rVV10", "starting_structure": "a calculated one from the Alexandria database"}, "values": {"plasma_frequency_eV": 3.4, "rms_fermi_velocity_1e5_m_per_s": 5.07, "resistivity_times_mean_free_path_1e-16_ohm_m2": 21.7}, "ground_state": {"method": "r²SCAN+rVV10", "program": "dft", "energy_above_hull_meV_per_atom": 0, "magnetic_order": "none"}, "notes_on_the_results": {"notes": ["On their own k-mesh, these sums have 0.44 states per eV and atom at the Fermi level."]}, "run_times": {"this_property": ["r²SCAN+rVV10 single point with band energies, 3 runs (5 atoms, 500 k-points): from 14 s (bands at 35 k-points) to 18 s (bands at 168 k-points) on 4 vCPUs (AMD EPYC), summing to 49 s.", "r²SCAN+rVV10 single point with band energies, 2 runs (5 atoms, 500 k-points, bands at 320 k-points): 10 to 11 s each on 16 vCPUs (AMD EPYC).", "BoltzTraP2, band interpolation and Boltzmann transport, 3 runs (5 atoms, 6 bands): from 3 s (35 irreducible k-points) to 4 s (168 irreducible k-points) on 4 vCPUs (Intel Xeon), summing to 11 s.", "Together these used 9.6 vCPU-minutes."]}}